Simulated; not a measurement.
{"title": "V dissolved in Mo₃Si", "series": ["Guests in Mo₃Si, between the sites", "Guests in Mo₃Si, on the Mo site", "Guests in Mo₃Si, on the Si site", "V in silicides, between the sites", "V in silicides, on a metal's site", "V in silicides, on a non-metal's site"], "method": "Plane-wave PAW DFT in our DFT code, in a neutral periodic cell of the ideal crystal, of fixed size, at 0 K, with no zero-point energy or spin–orbit coupling. The learned potential PET-MAD-S 1.6 proposed starting structures, and gives none of the values. r²SCAN relaxed them with quicker settings: a 2×2×2 k-mesh, a smearing of 0.2 eV, coarser grids, larger cores for a host's late metals, and plane waves that fade out around 390 eV. r²SCAN's energies are single points at those structures, on a 5×5×5 mesh (interpolated from a coarser one) with that cutoff at 450 eV and a search for lower electronic and magnetic states, and are extrapolated from a smearing of 0.1 eV to none. PBEsol, RPBE and optB86b-vdW gave single points on the coarse mesh, with spin only where r²SCAN has moments and with those structures stretched to each one's own lattice, and take r²SCAN's correction for the mesh.", "definitions": "A solution energy is that of putting one guest atom in the crystal, and is positive where that costs energy. The guest comes from body-centred cubic V. A removed host atom goes to a reservoir at either of two limits. Each is where the host meets that pure element (body-centred cubic Mo; diamond-cubic Si) or, if that comes first, where the other element's vacancies cost nothing. Each method has its own limits, which are named as in r²SCAN. These are outer bounds, which ignore antisites, the host's other compounds and any that the guest would form. A relaxation volume is by how much the defect would swell a free crystal, from the cell's pressure. The strain energy is roughly what that swelling would take off the solution energy, and hasn't been taken off. A route's highest saddle includes the making of any vacancy, and so is its activation energy in equilibrium, along its easiest direction. Routes and sites that aren't listed aren't compared, and may be lower.", "known_errors": "These solution energies haven't been checked against measurements. Interstitials' barriers in compounds haven't been checked against measurements. In compounds, activation energies were on average 51% off the measured ones, and 9 of 10 were too high. That misses our mark for the values. In tests, a final mesh 1.6 times as dense moved 9 solution energies by 0.03 eV on average (0.9% of their size, and 0.06 eV at most). Cells of twice the size moved 15 solution energies by 0.05 eV on average (1.4% of their size, and 0.19 eV at most). VASP in our DFT code's place moved 9 solution energies by 0.01 eV on average (0.3% of their size, and 0.03 eV at most).", "host": {"name": "Mo₃Si", "structure": "Cr₃Si type (A15)", "space_group": "Pm-3n (223)", "r²SCAN lattice constants, Å": [4.884, 4.884, 4.884], "r²SCAN bulk modulus, GPa": 264, "supercell": "128 sites, at least 13.81 Å from their images", "formation energy, eV per atom": {"r²SCAN": -0.33, "PBEsol": -0.37, "RPBE": -0.31, "optB86b-vdW": -0.31}, "r²SCAN mean Bader charges, e": {"Mo": 0.21, "Si": -0.62}, "r²SCAN chemical potentials, in eV from the pure elements'": {"Mo-rich": {"Mo": 0.0, "Si": -1.32}, "Si-rich": {"Mo": -0.44, "Si": 0.0}}}, "sites": {"on the Mo site": {"solution energy, eV": {"against pure Mo": {"r²SCAN": -0.58, "PBEsol": -0.52, "RPBE": -0.51, "optB86b-vdW": -0.53}, "Mo-rich": {"r²SCAN": -0.58, "PBEsol": -0.52, "RPBE": -0.51, "optB86b-vdW": -0.53}, "Si-rich": {"r²SCAN": -1.02, "PBEsol": -1.01, "RPBE": -0.92, "optB86b-vdW": -0.93}}, "agreement": "r²SCAN, PBEsol, RPBE and optB86b-vdW put its value against pure Mo from -0.58 to -0.51 eV, a spread of 12% of r²SCAN's value.", "in r²SCAN": {"guest's nearest atoms' distances, Å": {"Mo": [2.39, 2.39, 2.98, 2.98, 2.98, 2.98, 2.98, 2.98, 2.98, 2.98], "Si": [2.7, 2.7, 2.7, 2.7]}, "guest's Bader charge, e": 0.87, "guest's Bader volume, Å³": 10.1, "guest's moment, μB": 0.0, "relaxation volume, Å³": -2.5, "those distances in the perfect crystal, Å": {"Mo": [2.44, 2.44, 2.99, 2.99, 2.99, 2.99, 2.99, 2.99, 2.99, 2.99], "Si": [2.73, 2.73, 2.73, 2.73]}, "guest's distance from the site, Å": 0.0, "largest move of a host atom, Å": 0.05, "strain energy of the fixed cell, eV": 0.0, "atoms around the guest (x y z from it, Å)": "Mo 2.39 0.00 0.00; Mo -2.39 0.00 0.00; Si 1.21 -2.42 0.00; Si 1.21 2.42 0.00; Si -1.21 0.00 2.42; Si -1.21 0.00 -2.42; Mo 1.22 1.22 -2.43; Mo -1.22 -2.43 1.22; Mo -1.22 -2.43 -1.22; Mo -1.22 2.43 1.22; Mo 1.22 -1.22 -2.44; Mo -1.22 2.43 -1.22; Mo 1.22 -1.22 2.44; Mo 1.22 1.22 2.44"}}, "on the Si site": {"solution energy, eV": {"against pure Si": {"r²SCAN": 1.51, "PBEsol": 1.7, "RPBE": 1.39, "optB86b-vdW": 1.44}, "Mo-rich": {"r²SCAN": 0.19, "PBEsol": 0.22, "RPBE": 0.17, "optB86b-vdW": 0.22}, "Si-rich": {"r²SCAN": 1.51, "PBEsol": 1.7, "RPBE": 1.39, "optB86b-vdW": 1.44}}, "agreement": "r²SCAN, PBEsol, RPBE and optB86b-vdW put its value against pure Si from 1.39 to 1.70 eV, a spread of 21% of r²SCAN's value.", "in r²SCAN": {"guest's nearest atoms' distances, Å": {"Mo": [2.74, 2.74, 2.74, 2.74, 2.74, 2.75, 2.75, 2.75, 2.75, 2.75, 2.75, 2.75]}, "guest's Bader charge, e": 0.75, "guest's Bader volume, Å³": 10.4, "guest's moment, μB": 0.0, "relaxation volume, Å³": 3.0, "those distances in the perfect crystal, Å": {"Mo": [2.73, 2.73, 2.73, 2.73, 2.73, 2.73, 2.73, 2.73, 2.73, 2.73, 2.73, 2.73]}, "guest's distance from the site, Å": 0.0, "largest move of a host atom, Å": 0.02, "strain energy of the fixed cell, eV": 0.0, "atoms around the guest (x y z from it, Å)": "Mo -1.22 0.00 -2.46; Mo 1.22 0.00 2.46; Mo -1.22 0.00 2.46; Mo -2.46 -1.22 0.00; Mo 1.22 0.00 -2.46; Mo 2.46 1.22 0.00; Mo 0.00 -2.46 1.22; Mo 0.00 2.46 -1.22; Mo 0.00 2.46 1.22; Mo -2.46 1.22 0.00; Mo 0.00 -2.46 -1.22; Mo 2.46 -1.22 0.00"}}, "added, as an interstitial": {"solution energy, eV": {"r²SCAN": 6.32, "PBEsol": 6.21, "RPBE": 5.91, "optB86b-vdW": 5.93}, "agreement": "r²SCAN, PBEsol, RPBE and optB86b-vdW put it from 5.91 to 6.32 eV, a spread of 6% of r²SCAN's value.", "in r²SCAN": {"form": "The guest lies off the sites, 1.73 Å from the nearest.", "guest's nearest atoms' distances, Å": {"Mo": [2.23, 2.23, 2.24, 2.86, 2.87, 2.88], "Si": [2.29, 2.44]}, "guest's Bader charge, e": 0.47, "guest's Bader volume, Å³": 9.7, "guest's moment, μB": 0.0, "relaxation volume, Å³": 20.1, "atoms around the guest (x y z from it, Å)": "Mo -1.40 -1.73 -0.14; Mo 1.73 -0.14 1.40; Mo 0.14 1.42 -1.72; Si -1.31 1.33 1.32; Si 1.41 -1.39 -1.41; Mo -1.09 -1.32 2.29; Mo -2.29 1.11 -1.33; Mo 1.33 2.30 1.10; Mo -1.09 -1.30 -2.53; Mo 1.32 -2.52 1.10; Mo 2.54 1.11 -1.31", "strain energy of the fixed cell, eV": 0.18}}}, "compared": {"Mo-rich": {"lowest of these sites": {"r²SCAN": "Mo site", "PBEsol": "Mo site", "RPBE": "Mo site", "optB86b-vdW": "Mo site"}, "each route's highest saddle over the guest on its lowest site, eV": {"as an interstitial": {"r²SCAN": 7.57, "PBEsol": 7.42, "RPBE": 7.12, "optB86b-vdW": 7.17}, "by Mo vacancies": {"r²SCAN": 5.29, "PBEsol": 5.34, "RPBE": 4.82, "optB86b-vdW": 5.03}}, "lowest of these routes": {"r²SCAN": "by Mo vacancies", "PBEsol": "by Mo vacancies", "RPBE": "by Mo vacancies", "optB86b-vdW": "by Mo vacancies"}}, "Si-rich": {"lowest of these sites": {"r²SCAN": "Mo site", "PBEsol": "Mo site", "RPBE": "Mo site", "optB86b-vdW": "Mo site"}, "each route's highest saddle over the guest on its lowest site, eV": {"as an interstitial": {"r²SCAN": 8.01, "PBEsol": 7.91, "RPBE": 7.53, "optB86b-vdW": 7.58}, "by Mo vacancies": {"r²SCAN": 4.85, "PBEsol": 4.84, "RPBE": 4.42, "optB86b-vdW": 4.62}}, "lowest of these routes": {"r²SCAN": "by Mo vacancies", "PBEsol": "by Mo vacancies", "RPBE": "by Mo vacancies", "optB86b-vdW": "by Mo vacancies"}}}, "run_times": ["r²SCAN relaxation of the perfect supercell, in our DFT code (128 atoms): 153 s on 16 vCPUs (Intel Xeon).", "r²SCAN single points at the full cutoff, on the fine mesh with a search for lower electronic states, and on the coarse mesh, in our DFT code, 6 runs (128 to 129 atoms): 44 to 72 s each on one H100.", "single points in PBEsol, RPBE, optB86b-vdW, in our DFT code, 4 runs (128 to 129 atoms): 12 to 24 s each on one H100.", "relaxations of a reference crystal or molecule in each functional, in our DFT code, 8 runs (1 to 8 atoms): 5 to 21 s each on 8 vCPUs (AMD EPYC).", "a search for single sites' forms with the learned potential PET-MAD-S 1.6, which only proposes structures, 2 runs (128 atoms): 111 to 124 s each on 4 vCPUs (AMD EPYC).", "r²SCAN relaxations of one site, in our DFT code, 2 runs (128 atoms): 498 to 541 s each on 8 vCPUs (AMD EPYC 9755).", "a search for forms and paths with the learned potential PET-MAD-S 1.6, which only proposes structures (129 atoms): 2,239 s on 8 vCPUs (AMD EPYC).", "a stretch of the search for the lowest path, which is many r²SCAN relaxations and elastic bands, in our DFT code (129 atoms): 877 s on one H100."]}